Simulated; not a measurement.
{"formula": "CeBi2O4Te", "space_group": "P4/mmm", "property": "a calculation that gave no result", "of": {"calculation": "magnetocrystalline anisotropy", "settings": {"functional": "r2SCAN", "self-consistent": false}}, "method": {"name": "magnetocrystalline anisotropy, for the crystal as relaxed in r²SCAN+U (U = 1 eV on Ce)", "program": "dft"}, "notes": ["The remaining notes are on the crystal's structure and ground state.", "r²SCAN+U can choose the wrong magnetic order, or give one to a crystal that really has none."], "caution": "The crystal's structure or ground state is in some doubt; see the notes after the results.", "structure": {"cell": {"a": 3.926, "c": 9.26}, "sites": [["Ce", "1a", 0, 0, 0], ["Bi", "2h", 0.5, 0.5, 0.2794], ["O", "4i", 0, 0.5, 0.1469], ["Te", "1b", 0, 0, 0.5]], "relaxed_in": "r²SCAN+U (U = 1 eV on Ce)", "starting_structure": "a calculated one from the Alexandria database"}, "ground_state": {"method": "r²SCAN+U", "program": "dft", "energy_above_hull_meV_per_atom": 19, "magnetic_order": "ferromagnetic", "kind_of_order_is_decided_in_this_method": false}, "notes_on_the_results": {"notes": ["The anisotropy is not settled, since the spins' response to spin–orbit coupling could not be solved.", "The remaining notes are on the crystal's structure and ground state.", "The magnetic order is undecided, since no order with opposed spins was tried.", "The crystal comes out as a metal with its U, which suits insulators: a U favours moments, and an order of charges or orbitals that would open a gap can be missed.", "Spin–orbit coupling takes the ground state's density of states at the Fermi level from 0.32 to 0.18 per eV per atom.", "The moments vanish in a run with spin–orbit coupling, so the magnetic order that is given may exist only without it."]}, "run_times": {"this_calculation": ["r²SCAN single point with force-theorem magnetic anisotropy, stopped by an error (8 atoms, 288 k-points, spin-polarised): 33 s on 16 vCPUs (Intel Xeon)."]}}